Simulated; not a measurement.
{"formula": "MnRuP", "space_group": "P2_1/c", "property": "Mössbauer parameters", "of": {"nucleus": "99Ru"}, "method": {"name": "r²SCAN", "program": "dft", "known_error": "In our tests its isomer shifts missed 11 measured ones by 0.06 mm/s on average, of a range of 1.9."}, "notes": ["The parameters are for atoms at rest. Velocities are for the γ ray of 89.4 keV. The coupling is eQVzz, for the excited level's tabulated quadrupole moment Q of +231 mb (Stone, IAEA, INDC(NDS)-0833, 2021).", "The hyperfine field rests on the calculated magnetic order, leaves out its orbital and dipolar parts, which can be as large, and isn't given as a value. In our tests on two oxides, with parallel spins, it was 0.9 and 2.9 times the measured one.", "The isomer shift is against Ru metal, from the density at the nucleus by a straight line that is fitted to the measured shifts of 11 sites. Four of those are complex ions, which we calculated in salts of our own choice. We haven't compared this nucleus's calculated couplings with measured ones.", "The gradients are those of the magnetic state, whose order, uneven filling of the orbitals or slight distortion can give a site a gradient or an asymmetry that the structure's symmetry forbids.", "The remaining notes are on the crystal's structure and ground state.", "r²SCAN can give a metal moments that are too large, or that the real one lacks, and can choose the wrong order."], "caution": "The crystal's structure or ground state is in some doubt; see the notes after the results.", "structure": {"cell": {"a": 3.803, "b": 5.757, "c": 7.613, "beta": 115.1}, "sites": [["Mn", "4e", 0.1929, 0.1362, 0.4443], ["Ru", "4e", 0.3949, 0.5239, 0.6646], ["P", "4e", 0.1416, 0.7389, 0.3743]], "relaxed_in": "r²SCAN", "starting_structure": "a calculated one from the Open Quantum Materials Database"}, "values": {"sites": {"Ru": {"isomer_shift_mm_per_s": -0.62, "quadrupole_coupling_mm_per_s": -0.19, "Vzz_1e21_V_per_m2": -2.4, "asymmetry": 0.73, "Vzz_axis": "at 35° to its shortest bond (to P)", "contact_hyperfine_field_T": null}}}, "ground_state": {"method": "r²SCAN", "program": "dft", "energy_above_hull_meV_per_atom": 212, "magnetic_order": "antiferromagnetic"}, "notes_on_the_results": {"notes": ["At Ru the calculation gives a contact hyperfine field of size 13.9 T.", "By Löwdin's projections, Ru's d orbitals hold 7.52 electrons, and dxy + dx²−y² − (dxz + dyz)/2 − dz² is +0.04, with z along the axis of Vzz. These counts move charge from anions to cations, so they compare only between sites with like neighbours, and to about 0.03 electron. A positive imbalance makes Vzz more positive, but uneven p orbitals, which aren't counted, often outweigh it.", "The remaining notes are on the crystal's structure and ground state.", "The crystal's relaxation began in space group Pnma with 12 atoms in the primitive cell, and didn't keep that symmetry.", "The crystal lies 212 meV per atom above another structure of this formula, one built by analogy with a form of MnFeP, in space group Pnma.", "Against the structure on which the magnetic orders were first compared, the lowest one's relaxation strains the crystal by up to 4.7% and shifts atoms by up to 0.08 Å."]}, "run_times": {"this_property": ["r²SCAN single point with electric field gradients, 2 runs (24 atoms, spin-polarised): 73 s (288 k-points) and 2.0 min (630 k-points) on 16 vCPUs (AMD EPYC).", "r²SCAN single point (24 atoms, 360 k-points, spin-polarised): 1.8 min on 16 vCPUs (AMD EPYC).", "Together these used 81 vCPU-minutes."]}}